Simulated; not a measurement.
{"title": "Selective deposition: Ru(EtCp)₂ [bis(ethylcyclopentadienyl)ruthenium] on a layer of the inhibitor BuCHCH₂ [1-hexene] on bare Ru(0001)", "layer": {"each_molecule_binds_by": "BuCHCH₂ → C₆H₁₁* + ½ H₂", "molecules_in_the_full_cell": 7, "molecules_per_nm2": 4.4, "note": "The layer is taken as given here, whether or not it would form and last at a process's temperature."}, "notation": "A star marks what is bound to the surface, and an inhibitor's group is written as its formula in square brackets.", "series": [{"series": "Selective deposition: Ru(EtCp)₂ [bis(ethylcyclopentadienyl)ruthenium] on a layer of BuCHCH₂ [1-hexene] on each surface", "what_changes": "the surface"}, {"series": "Selective deposition: each precursor on a layer of BuCHCH₂ [1-hexene] on bare Ru(0001)", "what_changes": "the precursor"}, {"series": "Selective deposition: Ru(EtCp)₂ [bis(ethylcyclopentadienyl)ruthenium] on a layer of each inhibitor on bare Ru(0001)", "what_changes": "the inhibitor"}], "method": {"slab": "The slab was cut from the bulk crystal, with 4 atomic layers. The lowest 2 are held at the bulk's places. Its pattern was then repeated in a wider cell. Learned potentials proposed the layer's packing. For this record DFT relaxed all but the 50 held atoms of the slab's 219 (Ru₁₀₀C₄₂H₇₇), in a periodic cell of 13.49 by 13.49 Å at 120° (1.57 nm²) that is 32.5 Å high. Those atoms and that height are the full layer's.", "dft": "Plane-wave PAW DFT, with a cutoff of 510 eV (around which the plane waves fade out), a 2×2 mesh of k-points shifted from Γ by 0.5 and 0.5 of a step, Gaussian smearing of 0.2 eV and a dipole correction. Each gas is one molecule in a box, at the same cutoff. Structures were converged on r²SCAN+rVV10's own forces, to 0.05 eV/Å, or at worst 0.1, unless a doubt says otherwise, by our optimiser, in which a learned potential only chooses the next point. Each energy is then a single point with a search for lower electronic states, magnetic ones included. The values in optB88-vdW and rev-vdW-DF2 are such single points on r²SCAN+rVV10's structures, and not those methods' own minima or saddles.", "search": "The structures were proposed by the potential PET-MAD (PET-MAD-S 1.6, learned from r²SCAN without spin), with D3(BJ) added. For binding, the whole precursor was dropped on the layer from up to 40 starts, and the lowest were briefly annealed with the layer. A reaction's own start counts as bound too, unless the potential's way in to it has a hump that would hinder it. A lower start behind such a hump is noted, or listed as a reaction if it binds by over 1.8 eV. Each search's energies count from the lowest, in DFT, of a few forms of the layer alone, among them any lower one that it had itself made. These reactions were searched, unless a note says otherwise: the sort that is fastest on the clean face and up to two others, at the roomiest places that the layer leaves, and the likeliest of a few sorts of attack on the inhibitor. For each, the precursor was lowered into the layer from up to 40 starts, held with its bonds half made, and annealed. The lowest structures were climbed to saddles, or scanned along those bonds. Where the top was low, the precursor was also drawn back out by stages, to look for a higher point on its way in. DFT then converged the best path's top and its products, but didn't follow the path between them. A saddle has a negative curvature in DFT along the reacting bonds, and may have soft unstable motions besides. Where none was reached, the top is a structure that springs held, without the springs' energy, which can lie above or below the true saddle. Where the way in has a top too, the values are for the one whose free energy at 500 K is estimated to be higher, and each rate takes whichever is higher by its own method and temperature. A second learned potential also annealed some of the best structures, and its structure is used where DFT found that clearly lower. A lower pose or path, or another reaction altogether, may exist.", "states": "All of these are r²SCAN+rVV10's, unless a key names another method. An atom's number is its place in the cell, and a bonded neighbour is any atom within about 1.3 times the sum of the covalent radii, which at a saddle can be a mere contact. Energies count from the surface before the step, with any arriving gas far away. The dipole is the whole cell's, and is positive where its positive end is on top. The room above a site is the mean distance to the inhibitors' nearest heavy atom from points 1.5, 3 and 4.5 Å above it, each counted up to 6 Å. Positions are those of the precursor and the atoms that hold it, with the vacuum along +z.", "rates": "Rates are by transition-state theory, from each named method's energies on r²SCAN+rVV10's structures, with a value for each temperature. The spread is the range of the methods' logarithms. rev-vdW-DF2 and optB88-vdW are close kin, so their agreement shows little. Gases are ideal, with their translation, rigid rotation, symmetry number and spin. Estimated vibrations come from a rule of ours, which turns a gas's rigid motions into soft vibrations and is fitted to calculated ones, so their prefactors are only typical ones. On 919 calculated states, most of them outside that fit, it misses the free energy's thermal part by 12% on average (about 13-fold in a rate at 280 °C), and by far more with bulky ligands, so it's shifted to match a like calculated state where there is one. For a bulky precursor that is bonded or reacting on an insulator's layer, that shift instead comes from fits of ours to how tightly its structure is held, made on about 4,000 calculated states. With each face left out in turn, they miss those states' thermal part by 5% on average (about threefold in a rate at 250 °C). They're less sure in the most crowded states, and at a top that is no saddle. On a conductor's layer the same fits are used, and are less sure, since they were made on insulators. They're corrected there by half of their mean miss on the clean face, for that precursor or else for others. Every site is taken to cover 0.2 nm², to match the calculated one, to ignore its neighbours and to trap each molecule that strikes it while it's empty. Desorption follows from that by detailed balance. “At once” marks a constant over kT/h, about 10¹³ s⁻¹, where this theory fails and no spread is given. A reaction's rate is how fast an unreacted site is converted for good, if that were its only reaction. A product can fall back until its by-product leaves, or until a further step uses it up, which is assumed to take a second. Only the time that a site spends unreacted is counted, so a rate can exceed that step's. An H atom that splits off an arriving molecule on a metal is assumed not to return. The rate includes the wait for a molecule, so it can't exceed the collisions, and methods that all reach that limit may still differ on the barrier. Tunnelling, other conformers and a weakly bound molecule's free gliding are left out, so the spread isn't the whole error. These are single steps on an ideal face, and not rates of growth."}, "known_errors": ["This method's transition states missed our check against measurements: r²SCAN+rVV10 put 18 of 19, mostly of small molecules on silicon and metals, lower against the gas than experiments do, and was off by 0.38 eV on average (76% of their mean size, or 3.7 decades in a rate at 250 °C), and rev-vdW-DF2 by 0.30 eV (59%). A second check judged r²SCAN+rVV10's mean errors by pass marks that we fixed beforehand. Its measurements are mostly of small molecules, and its desorptions mostly of weakly bound ones, near 200 K. The 55 free-energy barriers to desorption from metals were 22% off, mostly too high, which passes, but is no better than guessing one value for all (rev-vdW-DF2 was 30% off, mostly too low, and misses). Without Au and Ag r²SCAN+rVV10's error is 32%, which would miss. The 31 on bare oxides and graphite were 18% off, which passes (rev-vdW-DF2 was 29% off, and misses). The 20 prefactors of desorption were 1.5 decades off, mostly too high, which only just passes, but is no better than guessing one value for all. The 16 free-energy barriers to a first reaction on metals were 26% off, mostly too low, which misses (rev-vdW-DF2 was 26% off, mostly too low, and misses). The 14 free-energy barriers to a layer's decomposition on metals were 51% off, mostly too high, which misses, and is no better than guessing one value for all (rev-vdW-DF2 was 50% off, and misses). The worst was four times too high, in a perfect layer that left its fragments no free site, and 3 more layers gave no value. The 10 chances that a precursor reacts at a collision were 4.2 decades off, too high in 8, which misses, and is no better than guessing one value for all (rev-vdW-DF2 was 4.0 decades off, too high in 8, and misses). About half of those references are our estimates from the dose that saturates a face, whereas the calculation is for its best site. The 12 chances that H₂ or CH₄ reacts at a collision with a metal were 1.6 decades off, too high in 12, which passes (rev-vdW-DF2 was 1.0 decades off, too high in 10, and passes). The 43 full layers' densities were 27% off, which misses. On metals the outcome was right for 42 of 43 molecules that react on heating, and 18 of 27 that leave whole, which misses. Another 5 of its slowest cases hadn't ended. No rate was checked for a precursor of Mo, Ru or Hf, on a native oxide, or for any precursor on a layer.", "The layer is one packing in a small periodic cell, on an ideal slab, and a missing molecule repeats in every cell. A real layer has a range of gaps, and boundaries and dirt, and can spread aside to make room. A co-reactant can also change it, as by hydrolysing a silane's remaining ligands. So these numbers don't say whether a real film grows. No barrier in a layer has been checked against a measurement.", "Forty cases on layers were searched again, from another seed and with twice the effort. In r²SCAN+rVV10, 76 bound states moved by 0.06 eV on average (5% of the binding), and three were lower by 0.2 to 0.9 eV. 126 reactions' tops moved by 0.15 eV (13% of their mean distance from the gas's level): 12 were lower by 0.2 to 1.3 eV, and 14 higher by 0.2 to 1.0. So the fastest rate at 250 °C moved over a hundredfold on 17 of 75 faces. Both searches share their potentials and their rules for sites, and can miss the same path.", "Outside the rates, energies are electronic ones, extrapolated to no smearing, with no zero-point, thermal or entropy terms and no spin–orbit coupling. They hold for this slab and coverage, and the slab's size wasn't varied for this case.", "These are calculated steps on ideal slabs, and no forecast of whether or where a film grows, even where the methods agree. A rule that we built on such steps called 22 of 50 published cases of selective deposition rightly (44%), where always saying “no selectivity” gets 25."], "on_the_full_layer": {"the_layer_alone": {"room_above_the_roomiest_site_Å": 2.7, "work_function_eV": 3.59, "dipole_e_Å": 1.34}, "binding": {"value": {"quantity": "adsorption energy of the whole precursor, which is negative where it binds", "eV": {"r²SCAN+rVV10": -0.8, "optB88-vdW": -1.05, "rev-vdW-DF2": -0.7}, "agreement": "The slab's 3 methods with dispersion agree on the sign, and span 0.35 eV, or 44% of r²SCAN+rVV10's value."}, "held_by": "no bond or hydrogen bond, going by distances", "shortest_distances_Å": {"its Ru to an inhibitor's H": 3.05}, "height_of_its_Ru_above_the_undisturbed_layer's_highest_heavy_atom_Å": 0.6, "bader_charge_of_the_bound_molecule_e": 0.03}, "reactions": [{"sort": "scission of one of its C–H bonds", "equation": "Ru(EtCp)₂ → C₁₄H₁₇Ru* + H*, by C–H scission", "outcome": "DFT converged a saddle, which in the learned potential leads from the whole precursor to the products. On the way in between the inhibitors, the potential found no hump that lay above both its own top of the reaction and a level 1.1 eV under the gas.", "values": [{"quantity": "energy of the saddle, from the layer and the gas apart", "eV": {"r²SCAN+rVV10": 1.27, "optB88-vdW": 1.36, "rev-vdW-DF2": 1.66}, "agreement": "The slab's 3 methods with dispersion agree on the sign, and span 0.39 eV, or 31% of r²SCAN+rVV10's value."}, {"quantity": "barrier, from the bound precursor to the saddle", "eV": {"r²SCAN+rVV10": 2.06, "optB88-vdW": 2.41, "rev-vdW-DF2": 2.36}, "agreement": "The slab's 3 methods with dispersion span 0.35 eV, or 17% of r²SCAN+rVV10's value."}, {"quantity": "that top less the same reaction's on the clean face, each from its own reactants apart, in its own cell and at its own best site, which needn't be the same one", "eV": {"r²SCAN+rVV10": 4.21, "optB88-vdW": 3.76, "rev-vdW-DF2": 4.18}, "agreement": "The slab's 3 methods with dispersion agree on the sign, and span 0.45 eV, or 11% of r²SCAN+rVV10's value."}, {"quantity": "reaction energy with all the products on the surface, from the layer and the gas apart", "eV": {"r²SCAN+rVV10": 0.5, "optB88-vdW": 0.77, "rev-vdW-DF2": 1.0}, "agreement": "The slab's 3 methods with dispersion agree on the sign, and span 0.50 eV, or 100% of r²SCAN+rVV10's value."}], "states": [{"state": "the reaction's top", "energy_eV": 1.27, "lengths_Å": {"C224–H231": 1.58, "H231–Ru77": 2.4, "C224–Ru81": 2.34}, "height_of_its_Ru_above_the_undisturbed_layer's_highest_heavy_atom_Å": -1.1, "bonded_neighbours_Å": {"Ru77": "9 Ru at 2.55 to 2.76", "Ru81": "H231 1.73, C224 2.34, 9 Ru at 2.63 to 2.76", "C224": "H233 1.09, H232 1.09, C223 1.53, Ru81 2.34", "H231": "Ru81 1.73, Ru76 1.91"}, "bader_charges_e": {"Ru77": 0.03, "Ru81": 0.1, "C224": -0.18, "H231": -0.04}, "work_function_eV": 3.35, "dipole_e_Å": 1.55}, {"state": "the products on the surface", "energy_eV": 0.5, "lengths_Å": {"C224–H231": 2.73, "H231–Ru77": 1.83, "C224–Ru81": 2.56}, "height_of_its_Ru_above_the_undisturbed_layer's_highest_heavy_atom_Å": -1.2, "bonded_neighbours_Å": {"Ru77": "H231 1.83, C224 2.23, 9 Ru at 2.59 to 2.80", "Ru81": "9 Ru at 2.57 to 2.73", "C224": "H232 1.12, H233 1.13, C223 1.54, Ru77 2.23, Ru82 2.48", "H231": "Ru76 1.83, Ru77 1.83, Ru97 1.86"}, "bader_charges_e": {"Ru77": 0.19, "Ru81": 0.06, "C224": -0.27, "H231": -0.27}, "work_function_eV": 3.34, "dipole_e_Å": 1.56}], "positions_Å": {"the reaction's top": "Ru76 12.15 0.76 12.47; Ru77 9.40 0.75 12.29; Ru81 10.73 3.07 12.41; Ru220 10.65 2.24 18.47; C221 8.76 2.70 17.51; C222 9.34 1.61 16.79; C223 9.60 1.55 15.30; C224 10.35 2.74 14.69; C225 9.47 0.54 17.73; C226 8.96 0.96 19.00; C227 8.52 2.31 18.86; H228 8.54 3.66 17.09; H229 10.10 0.61 15.07; H230 8.62 1.48 14.80; H231 11.07 1.86 13.59; H232 11.26 2.96 15.25; H233 9.71 3.62 14.69; H234 9.87 -0.44 17.51; H235 8.90 0.36 19.89; H236 8.09 2.93 19.63; C237 11.70 3.75 19.64; C238 12.10 2.45 20.11; C239 11.97 1.92 21.50; C240 10.73 2.39 22.24; C241 12.72 1.78 19.01; C242 12.68 2.65 17.87; C243 12.07 3.87 18.27; H244 11.20 4.50 20.23; H245 11.99 0.83 21.45; H246 12.86 2.21 22.07; H247 9.83 2.11 21.69; H248 10.72 3.48 22.35; H249 10.68 1.96 23.24; H250 13.15 0.80 19.06; H251 13.07 2.42 16.89; H252 11.91 4.73 17.64"}}], "not_searched": ["No attack on the inhibitor was searched, since none of the usual sorts suits it and this precursor.", "The clean face's reaction Ru(EtCp)₂ → Ru(EtCp)* + EtCp* wasn't searched here."], "rates": {"celsius": [150, 250, 350], "gas_pressure_Pa": 10, "log10_collisions_with_a_site_per_second": [4.2, 4.1, 4.1], "the_whole_molecule": {"vibrations": "estimated", "entropy_of_adsorption_J_per_mol_K_at_250_C_and_1_bar": -198, "desorption": {"log10_prefactor_per_second_at_250_C": 18.2, "arrhenius_activation_energy_eV_at_250_C": {"r²SCAN+rVV10": 0.57, "optB88-vdW": 0.83}, "log10_rate_constant_per_second": {"r²SCAN+rVV10": [11.4, 12.7, "at once"], "rev-vdW-DF2": [12.6, "at once", "at once"], "optB88-vdW": [8.4, 10.3, 11.5], "spread": [4.2, null, null]}}, "log10_share_of_sites_taken_if_it_did_not_react": {"r²SCAN+rVV10": [-7.2, -8.6, -9.5], "rev-vdW-DF2": [-8.4, -9.5, -10.3], "optB88-vdW": [-4.2, -6.1, -7.4], "spread": [4.2, 3.4, 2.9]}}, "reactions": [{"equation": "Ru(EtCp)₂ → C₁₄H₁₇Ru* + H*, by C–H scission", "note": "By r²SCAN+rVV10 at 150 °C its H could return within a second, so its rate holds only if that H is carried off.", "vibrations": "estimated", "over_its_transition_state_from_the_bound_molecule": {"log10_prefactor_per_second_at_250_C": 11.8, "arrhenius_activation_energy_eV_at_250_C": {"r²SCAN+rVV10": 1.78, "rev-vdW-DF2": 2.08, "optB88-vdW": 2.13}, "log10_rate_constant_per_second": {"r²SCAN+rVV10": [-9.4, -5.4, -2.6], "rev-vdW-DF2": [-13.0, -8.2, -5.0], "optB88-vdW": [-13.6, -8.7, -5.4], "spread": [4.2, 3.3, 2.8]}}, "log10_reverse_rate_constant_per_second": {"r²SCAN+rVV10": [3.9, 5.6, 6.7], "rev-vdW-DF2": [5.1, 6.6, 7.6], "optB88-vdW": [5.9, 7.2, 8.1], "spread": [2.0, 1.6, 1.4]}, "log10_chance_that_a_colliding_molecule_reacts_before_it_leaves": {"r²SCAN+rVV10": [-20.8, -18.1, -16.2], "rev-vdW-DF2": [-25.5, -21.9, -19.4], "optB88-vdW": [-21.9, -19.0, -17.0], "spread": [4.7, 3.8, 3.2]}, "log10_rate_per_site_per_second": {"r²SCAN+rVV10": [-16.6, -13.9, -12.1], "rev-vdW-DF2": [-21.3, -17.8, -15.3], "optB88-vdW": [-17.7, -14.9, -12.9], "spread": [4.7, 3.9, 3.2]}}]}}, "on_the_layer_with_one_molecule_missing": {"the_layer_alone": {"room_above_the_roomiest_site_Å": 3.2, "work_function_eV": 3.69, "dipole_e_Å": 1.26}, "binding": {"value": {"quantity": "adsorption energy of the whole precursor, which is negative where it binds", "eV": {"r²SCAN+rVV10": -1.0, "optB88-vdW": -1.28, "rev-vdW-DF2": -0.88}, "agreement": "The slab's 3 methods with dispersion agree on the sign, and span 0.40 eV, or 40% of r²SCAN+rVV10's value."}, "held_by": "no bond or hydrogen bond, going by distances", "shortest_distances_Å": {"its H to the face's Ru": 2.72}, "height_of_its_Ru_above_the_undisturbed_layer's_highest_heavy_atom_Å": 0.7, "bader_charge_of_the_bound_molecule_e": -0.02}, "reactions": [{"sort": "scission of one of its C–H bonds", "equation": "Ru(EtCp)₂ → C₁₄H₁₇Ru* + H*, by C–H scission", "outcome": "DFT converged a saddle. On the way in between the inhibitors, the potential found no hump that lay above both its own top of the reaction and a level 1.1 eV under the gas.", "doubts": ["Some of these results are doubtful; see the notes after them."], "values": [{"quantity": "energy of the saddle, from the layer and the gas apart", "eV": {"r²SCAN+rVV10": -0.21, "optB88-vdW": -0.33, "rev-vdW-DF2": 0.01}, "agreement": "The slab's 3 methods with dispersion lie on both sides of zero, and span 0.34 eV, or 162% of r²SCAN+rVV10's value."}, {"quantity": "barrier, from the bound precursor to the saddle", "eV": {"r²SCAN+rVV10": 0.79, "optB88-vdW": 0.95, "rev-vdW-DF2": 0.89}, "agreement": "The slab's 3 methods with dispersion span 0.16 eV, or 20% of r²SCAN+rVV10's value."}, {"quantity": "that top less the same reaction's on the clean face, each from its own reactants apart, in its own cell and at its own best site, which needn't be the same one", "eV": {"r²SCAN+rVV10": 2.74, "optB88-vdW": 2.07, "rev-vdW-DF2": 2.53}, "agreement": "The slab's 3 methods with dispersion agree on the sign, and span 0.67 eV, or 24% of r²SCAN+rVV10's value."}, {"quantity": "reaction energy with all the products on the surface, from the layer and the gas apart", "eV": {"r²SCAN+rVV10": -1.03, "optB88-vdW": -0.93, "rev-vdW-DF2": -0.65}, "agreement": "The slab's 3 methods with dispersion agree on the sign, and span 0.38 eV, or 37% of r²SCAN+rVV10's value."}], "states": [{"state": "the reaction's top", "energy_eV": -0.21, "lengths_Å": {"C207–H214": 1.58, "H214–Ru92": 1.7, "C207–Ru92": 2.3}, "height_of_its_Ru_above_the_undisturbed_layer's_highest_heavy_atom_Å": -0.3, "bonded_neighbours_Å": {"Ru92": "H214 1.70, C207 2.30, 9 Ru at 2.59 to 2.77", "C207": "H215 1.09, H216 1.10, C206 1.54, Ru92 2.30", "H214": "Ru92 1.70, Ru96 2.00"}, "bader_charges_e": {"Ru92": 0.12, "C207": -0.18, "H214": -0.05}, "work_function_eV": 3.61, "dipole_e_Å": 1.33}, {"state": "the products on the surface", "energy_eV": -1.03, "lengths_Å": {"C207–H214": 2.63, "H214–Ru92": 1.84, "C207–Ru92": 2.15}, "height_of_its_Ru_above_the_undisturbed_layer's_highest_heavy_atom_Å": -0.6, "bonded_neighbours_Å": {"Ru92": "H214 1.84, C207 2.15, 9 Ru at 2.58 to 2.82", "C207": "H215 1.13, H216 1.14, C206 1.56, Ru92 2.15, Ru91 2.49", "H214": "Ru92 1.84, Ru97 1.85, Ru96 1.87"}, "bader_charges_e": {"Ru92": 0.21, "C207": -0.25, "H214": -0.27}, "work_function_eV": 3.57, "dipole_e_Å": 1.36}], "positions_Å": {"the reaction's top": "Ru92 5.46 7.78 12.38; Ru96 6.74 10.16 12.36; Ru203 6.22 8.05 19.21; C204 5.31 6.76 17.71; C205 6.21 7.64 17.04; C206 5.88 8.47 15.84; C207 6.01 7.57 14.61; C208 7.52 7.39 17.57; C209 7.42 6.36 18.56; C210 6.05 5.97 18.65; H211 4.25 6.70 17.53; H212 4.87 8.87 15.92; H213 6.56 9.33 15.78; H214 5.97 8.82 13.63; H215 5.33 6.73 14.72; H216 7.03 7.16 14.58; H217 8.43 7.88 17.25; H218 8.24 5.95 19.13; H219 5.65 5.21 19.31; C220 7.11 9.28 20.79; C221 6.35 10.14 19.94; C222 6.85 11.38 19.27; C223 6.42 12.64 20.03; C224 4.99 9.68 19.99; C225 4.92 8.56 20.87; C226 6.24 8.31 21.37; H227 8.18 9.37 20.97; H228 7.94 11.34 19.21; H229 6.48 11.43 18.24; H230 5.33 12.69 20.11; H231 6.77 13.54 19.52; H232 6.82 12.64 21.04; H233 4.16 10.12 19.46; H234 4.03 8.01 21.13; H235 6.52 7.53 22.06"}, "notes_on_the_results": {"doubts": ["Its saddle wasn't followed down to the reactants and the products."]}}], "not_searched": ["No attack on the inhibitor was searched, since none of the usual sorts suits it and this precursor.", "The clean face's reaction Ru(EtCp)₂ → Ru(EtCp)* + EtCp* wasn't searched here."], "rates": {"celsius": [150, 250, 350], "gas_pressure_Pa": 10, "log10_collisions_with_a_site_per_second": [4.2, 4.1, 4.1], "the_whole_molecule": {"vibrations": "estimated", "entropy_of_adsorption_J_per_mol_K_at_250_C_and_1_bar": -198, "desorption": {"log10_prefactor_per_second_at_250_C": 18.2, "arrhenius_activation_energy_eV_at_250_C": {"r²SCAN+rVV10": 0.88, "rev-vdW-DF2": 0.77, "optB88-vdW": 1.17}, "log10_rate_constant_per_second": {"r²SCAN+rVV10": [7.7, 9.7, 11.1], "rev-vdW-DF2": [9.1, 10.8, 12.0], "optB88-vdW": [4.3, 7.0, 8.8], "spread": [4.8, 3.8, 3.2]}}, "log10_share_of_sites_taken_if_it_did_not_react": {"r²SCAN+rVV10": [-3.5, -5.6, -7.0], "rev-vdW-DF2": [-4.9, -6.7, -7.9], "optB88-vdW": [-0.3, -2.8, -4.7], "spread": [4.6, 3.9, 3.2]}}, "reactions": [{"equation": "Ru(EtCp)₂ → C₁₄H₁₇Ru* + H*, by C–H scission", "note": "By r²SCAN+rVV10 at 150 °C its H could return within a second, so its rate holds only if that H is carried off.", "vibrations": "estimated", "over_its_transition_state_from_the_bound_molecule": {"log10_prefactor_per_second_at_250_C": 12.6, "arrhenius_activation_energy_eV_at_250_C": {"r²SCAN+rVV10": 0.57, "rev-vdW-DF2": 0.67, "optB88-vdW": 0.73}, "log10_rate_constant_per_second": {"r²SCAN+rVV10": [5.8, 7.1, 8.0], "rev-vdW-DF2": [4.6, 6.1, 7.2], "optB88-vdW": [3.9, 5.6, 6.7], "spread": [1.9, 1.5, 1.3]}}, "log10_reverse_rate_constant_per_second": {"r²SCAN+rVV10": [3.5, 5.3, 6.6], "rev-vdW-DF2": [5.4, 6.8, 7.8], "optB88-vdW": [6.2, 7.5, 8.4], "spread": [2.7, 2.2, 1.8]}, "log10_chance_that_a_colliding_molecule_reacts_before_it_leaves": {"r²SCAN+rVV10": [-1.8, -2.6, -3.1], "rev-vdW-DF2": [-4.5, -4.7, -4.8], "optB88-vdW": [-0.5, -1.4, -2.1], "spread": [4.0, 3.3, 2.7]}, "log10_rate_per_site_per_second": {"r²SCAN+rVV10": [2.3, 1.5, 1.0], "rev-vdW-DF2": [-0.3, -0.6, -0.7], "optB88-vdW": [3.5, 2.7, 2.0], "spread": [3.8, 3.3, 2.7]}}]}}, "run_times": ["annealing of the layer with the learned potential PET-MAD and D3(BJ), 2 runs (202 to 219 atoms): 608 to 1,012 s each on 16 vCPUs (AMD EPYC, Intel Xeon).", "search for the precursor's poses on the layer with the learned potential PET-MAD and D3(BJ), 2 runs (235 to 252 atoms): 1,813 to 2,736 s each on 16 vCPUs (AMD EPYC).", "search for the precursor's reaction in the layer with the learned potential PET-MAD and D3(BJ), 2 runs (235 to 252 atoms): 3,276 to 6,978 s each on 16 vCPUs (AMD EPYC, Intel Xeon).", "r²SCAN+rVV10 relaxation of a molecule in the DFT code, with the learned potential PET-MAD choosing the steps (33 atoms): 253 s on 16 vCPUs (AMD EPYC).", "r²SCAN+rVV10 single point of a molecule in the DFT code, with a search for lower electronic states (33 atoms): 33 s on 16 vCPUs (AMD EPYC).", "r²SCAN+rVV10 relaxation, with the learned potential PET-MAD choosing the steps, 15 runs (202 to 252 atoms): 149 to 3,259 s each on 16 vCPUs (AMD EPYC, Intel Xeon).", "anneals by molecular dynamics, and relaxations with a learned potential, and not DFT, 6 runs (235 to 252 atoms): 173 to 237 s each on one shared H100.", "r²SCAN+rVV10 single point, with a search for lower electronic states, 8 runs (202 to 252 atoms): 3,073 to 7,120 s each on 16 vCPUs (Intel Xeon).", "r²SCAN+rVV10 search for a saddle in the DFT code, with the learned potential PET-MAD choosing the steps, 4 runs (235 to 252 atoms): 643 to 1,390 s each on 16 vCPUs (Intel Xeon).", "rev-vdW-DF2 single point, with a search for lower electronic states, 8 runs (202 to 252 atoms): 886 to 2,685 s each on 16 vCPUs (AMD EPYC, Intel Xeon).", "optB88-vdW single point, with a search for lower electronic states, 8 runs (202 to 252 atoms): 1,057 to 3,307 s each on 16 vCPUs (AMD EPYC, Intel Xeon).", "rev-vdW-DF2 single point of a molecule in the DFT code, with a search for lower electronic states (33 atoms): 31 s on 16 vCPUs (Intel Xeon).", "optB88-vdW single point of a molecule in the DFT code, with a search for lower electronic states (33 atoms): 23 s on 16 vCPUs (AMD EPYC)."]}